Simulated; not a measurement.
{"formula": "CsCuF4", "space_group": "I4/mcm", "property": "band gap under pressure", "method": {"name": "r²SCAN, from cells of slightly less and more volume with the shape and atoms relaxed, at 0 K", "program": "dft", "known_error": "In our tests of r²SCAN on nine mostly stiff crystals without moments, the gap's dE/d ln V was on average 1.0 eV from the measured one and its dE/dP 7 meV per GPa, though a soft crystal's error per GPa can be many times that."}, "notes": ["The remaining notes are on the crystal's structure and ground state.", "A real form can lie above another if it is made at high pressure or temperature. DFT can also misrank two forms, as r²SCAN puts rutile above anatase, and hcp Co above bcc.", "In our tests on oxides and fluorides of Cu or Ag that is beyond divalent, the gap in r²SCAN was typically 45 to 65% narrower than HSE06's, which may itself be too wide."], "caution": "Some of these results are doubtful; see the notes after them.", "structure": {"cell": {"a": 6.203, "c": 12.261}, "sites": [["Cs", "4a", 0, 0, 0.25], ["Cu", "4d", 0, 0.5, 0], ["F", "16l", 0.1415, 0.6415, 0.1005]], "relaxed_in": "r²SCAN", "starting_structure": "a calculated one from the Materials Project"}, "values": {"gap_slope_with_pressure_meV_per_GPa": -34.1, "gap_slope_with_log_volume_eV": 0.49, "least_direct_gap_slope_with_log_volume_eV": 0.18, "hydrostatic_bulk_modulus_GPa": 14.4}, "ground_state": {"method": "r²SCAN", "program": "dft", "energy_above_hull_meV_per_atom": 62, "band_gap_eV": 2.07, "magnetic_order": "none"}, "notes_on_the_results": {"notes": ["With 2% less and more volume (steps of 0.02 in ln V), and the shape and atoms relaxed, the pressure changes by +0.30 and −0.27 GPa, which is a bulk modulus of 14.4 GPa. Each 1% of volume changes a by 0.62% and c by −0.25%.", "The r²SCAN gap changes by −9 meV when squeezed and by +10 meV when stretched, so dE/d ln V is 0.49 eV and dE/dP is −34.1 meV per GPa.", "The least direct gap changes by −4 meV when squeezed and by +4 meV when stretched, so its dE/d ln V is 0.18 eV and its dE/dP is −12.7 meV per GPa.", "A small strain leads to a lower energy, so the structure may be unstable, and these results are for it with its symmetry kept.", "A slope of under 1 eV in the volume is within the method's error, so even its sign is unsure.", "The remaining notes are on the crystal's structure and ground state.", "The crystal lies 62 meV per atom above another structure of this formula, one from our own calculations in space group P4/mmm."]}, "run_times": {"this_property": ["r²SCAN relaxation in a fixed cell, 5 runs (12 atoms, 200 k-points): from 7 s (1 step) to 10 s (3 steps) on 16 vCPUs (AMD EPYC), summing to 41 s.", "r²SCAN single point with band energies, 3 runs (12 atoms, 36 k-points, bands at 32 k-points): 12 s each on 4 vCPUs (AMD EPYC), summing to 36 s.", "Together these used 13 vCPU-minutes."]}}